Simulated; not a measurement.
{"formula": "Rh2FeSn", "space_group": "I4/mmm", "property": "an error bar on a formation energy", "method": {"name": "BEEF-vdW's ensemble, starting from the crystal as relaxed in r²SCAN", "program": "VASP 6.6.1", "settings": {"compare": "elements"}, "run_in": "BEEF-vdW", "as_run": ["Energies in BEEF-vdW, by VASP. Each spread is one standard deviation over its ensemble of functionals, with the structures and densities held.", "The crystal was relaxed again in BEEF-vdW, from its ground state's magnetic order, and its volume grew by 3.7%."], "by_quantity": ["formation energy: BEEF-vdW, with its ensemble's spread"], "in_general": "The crystal, its elements and competing phases are relaxed in BEEF-vdW, which has an ensemble of variants (Wellendorff et al., 2012). All variants are GGAs with the same dispersion, so their spread misses shared errors. Of our 124 nonmagnetic compounds, 65% had a measured enthalpy within one spread. BEEF-vdW's formation enthalpies averaged 0.18 eV per atom too shallow for insulators, 0.12 for carbides, nitrides and borides, and about right for intermetallics. VASP gives the energies, their parts, forces and stresses, and ASE makes the ensemble's members from the parts. Our own scripts step the structures to their minima, take differences between phases, and work out the members' spread and shares."}, "notes": ["Energies in BEEF-vdW, by VASP. Each spread is one standard deviation over its ensemble of functionals, with the structures and densities held.", "It wasn't set against any competing phase.", "All the ensemble's functionals are GGAs, so its spread leaves out what a U or exact exchange would do to d or f electrons with moments. Our 124 test compounds had no moments."], "values": {"formation_energy_in_BEEF-vdW_in_eV_per_atom": -0.318, "spread_of_the_formation_energy_over_BEEF-vdW's_ensemble_in_eV_per_atom": 0.109}, "structure": {"cell": {"a": 4.134, "c": 6.99}, "sites": [["Rh", "4d", 0, 0.5, 0.25], ["Fe", "2a", 0, 0, 0], ["Sn", "2b", 0, 0, 0.5]], "relaxed_in": "r²SCAN", "starting_structure": "a calculated one from the Materials Project"}, "notes_on_the_results": {"notes": ["The crystal was relaxed again in BEEF-vdW, from its ground state's magnetic order, and its volume grew by 3.7%.", "Formation energy: −0.318 eV per atom, with a spread of 0.109, from fcc Rh (space group Fm-3m), ferromagnetic bcc Fe (space group Im-3m) and grey Sn (space group Fd-3m)."], "on_the_method": {"uncertainty_of_the_calculation": {"formation energy": "0.11 eV per atom"}}}, "run_times": {"this_calculation": ["VASP, BEEF-vdW single point (4 atoms, 75 k-points, spin-polarised, light settings): 36 s on 16 vCPUs (AMD EPYC).", "The learned potential PET-OMat, finite-difference Hessian to precondition DFT's relaxation, 2 runs (4 atoms): 9 s each on 4 vCPUs (AMD EPYC).", "VASP, BEEF-vdW relaxation, 2 runs (4 atoms, spin-polarised, 3 steps): 4.0 min (7×7×7 k-mesh) and 13 min (2,025 k-points) on 16 vCPUs (AMD EPYC).", "VASP, BEEF-vdW single point with its error ensemble, 4 runs: from 28 s (1 atom, 20×20×20 k-mesh) to 4.5 min (4 atoms, 2,025 k-points, spin-polarised) on 16 vCPUs (AMD EPYC), summing to 6.0 min.", "Together these used 6.2 vCPU-hours."]}}